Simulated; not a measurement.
{"formula": "CaMnSe2", "space_group": "P-3m1", "property": "relaxed structure and formation energy", "method": {"name": "r²SCAN", "program": "dft", "known_error": "On compounds other than oxides and halides in our tests, it missed measured formation enthalpies by 0.06 eV per atom and volumes by 1.6% on average. Its competing phases and elements may have used any of our builds. Put on one zero, their energies agreed within 0.13 meV per atom in nine of ten, but about one magnetic run in fifty ended in another state."}, "notes": ["A learned potential took the relaxation's first steps, and DFT finished it. No distortion of lower symmetry was looked for, except any that an order of spins or orbitals brings, so the crystal may be unstable against one.", "The hull is built from a list of measured and predicted phases of these elements, in the same method. Most of those were relaxed by a learned potential and then loosely by DFT, which in a few left the potential's cell as it was.", "In our tests the cohesive energies of 22 transition metals missed by 0.4 eV per atom on average, and a compound carries its elements' errors in proportion.", "The formation energy is relative to fcc Ca, antiferromagnetic δ-Mn (lower in r²SCAN than its usual form) and trigonal Se.", "Its gap is called direct or indirect in the zone of the magnetic cell, which is 4 times as large as the crystal's primitive cell and folds its bands.", "r²SCAN can choose the wrong magnetic order, or give one to a crystal that really has none."], "caution": "Some of these results are doubtful; see the notes after them.", "structure": {"cell": {"a": 3.976, "c": 6.758}, "sites": [["Ca", "1a", 0, 0, 0], ["Mn", "1b", 0, 0, 0.5], ["Se", "2d", "1/3", "2/3", 0.2729]], "relaxed_in": "r²SCAN", "before_relaxation": {"source": "a calculated one from the Alexandria database", "space_group": "P-3m1", "cell": {"a": 3.988, "c": 6.766}, "sites": [["Ca", "1a", 0, 0, 0], ["Mn", "1b", 0, 0, 0.5], ["Se", "2d", "1/3", "2/3", 0.2752]]}}, "values": {"formation_energy_eV_per_atom": -1.546, "energy_above_hull_meV_per_atom": 86, "cohesive_energy_eV_per_atom": 4.14, "band_gap_eV": 1.82, "gap_is_direct": false, "least_direct_gap_eV": 2.0, "density_g_per_cm3": 4.54, "volume_Å3_per_atom": 23.13, "magnetic_order": "antiferromagnetic", "kind_of_order_is_decided_in_this_method": true, "net_moment_μB_per_formula_unit": 0.0, "dimensions_of_bonding": 3, "is_polar": false, "nearest_neighbours_Å": {"Mn–Se": 2.76, "Ca–Se": 2.94}, "neighbours": {"Ca": "6 Se at 2.94 Å [CaSe₆ octahedron, angles 85 to 95°]", "Mn": "6 Se at 2.76 Å [MnSe₆ octahedron]", "Se": "3 Mn at 2.76 Å and 3 Ca at 2.94 Å"}, "shortest_distances_of_other_pairs_Å": {"Ca–Mn": 3.38, "Ca–Ca": 3.98, "Mn–Mn": 3.98}, "lowest_mixture_of_other_formulas": [{"formula": "CaSe", "space_group": "Fm-3m", "share_of_atoms": 0.5, "formation_energy_eV_per_atom": -2.324, "structure_is_from": "the Materials Project"}, {"formula": "MnSe", "space_group": "F-43m", "share_of_atoms": 0.5, "formation_energy_eV_per_atom": -0.94, "structure_is_from": "the Materials Project"}], "energy_above_that_mixture_meV_per_atom": 86}, "notes_on_the_results": {"notes": ["Through its 6 Se, Ca shares faces with 2 Mn, edges with 6 Ca, and corners with 12 Mn. Through its 6 Se, Mn shares faces with 2 Ca, edges with 6 Mn, and corners with 12 Ca.", "Another structure of this formula, one from the Materials Project in space group R-3m, lies 27 meV per atom below the crystal. That structure has a formation energy of −1.573 eV per atom and 23.1 Å³ per atom, and is listed with 4 atoms in its primitive cell. On its own mesh of k-points, that structure's gap is 1.9 eV in r²SCAN (a full calculation may find another magnetic order, and a gap that differs by about 1 eV).", "The MnSe in the mixture lies 40 meV per atom below its usual form, which is in space group Fm-3m (COD 1541251).", "A non-collinear magnetic order, of which none was calculated, is likely to be lower.", "Without a U, the gap in r²SCAN of a compound with moments on an open d shell can be several times too narrow."]}, "run_times": {"relaxation_and_ground_state": ["The learned potential PET-OMat, first guess at the structure, which DFT may not use (4 atoms): 11 s on 4 vCPUs (AMD EPYC).", "r²SCAN single point, 9 runs (spin-polarised): from 7 s (4 atoms, 144 k-points, light settings) to 16 s (8 atoms, 288 k-points) on 4 vCPUs (AMD EPYC), summing to 88 s.", "r²SCAN single point, 3 runs (16 atoms, spin-polarised): from 9 s (48 k-points, light settings) to 19 s (144 k-points) on 16 vCPUs (AMD EPYC), summing to 37 s.", "r²SCAN relaxation (4 atoms, 144 k-points, spin-polarised, 5 steps): 12 s on 4 vCPUs (AMD EPYC).", "r²SCAN single point with band energies, 3 runs (16 atoms, 144 k-points, spin-polarised): from 21 s (bands at 10 k-points) to 40 s (bands at 68 k-points) on 16 vCPUs (AMD EPYC), summing to 96 s.", "Together these used 43 vCPU-minutes."]}}